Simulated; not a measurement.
{"formula": "C8H16CuF6N4O4V", "space_group": "P2/c", "property": "relaxed structure and formation energy", "method": {"name": "r²SCAN+rVV10", "program": "dft", "known_error": "On molecular and organic crystals with hydrogen in our tests, none with a Hubbard U, it put 14 formation energies 0.1 eV per atom below their measured enthalpies, and made volumes 5% too small, on average. Its competing phases and elements may have used any of our builds. Put on one zero, their energies agreed within 0.13 meV per atom in nine of ten, but about one magnetic run in fifty ended in another state."}, "notes": ["The hull is built from a list of measured and predicted phases of these elements, in the same method. Most of those were relaxed by a learned potential and then loosely by DFT, which in a few left the potential's cell as it was.", "In our tests the cohesive energies of 22 transition metals missed by 0.4 eV per atom on average, and a compound carries its elements' errors in proportion.", "The formation energy leaves out zero-point energy, which matters with so much hydrogen.", "An organic compound can lie far above the hull and still keep, since its bonds change only over high barriers.", "The groups are judged by their atoms' distances, and leave out bonds to metals.", "A label such as N1 counts that element's sites, in the structure's order.", "Our list of phases has no other structure of this formula, so none was compared.", "Without a U, the gap in r²SCAN+rVV10 of a compound with moments on an open d shell can be several times too narrow.", "r²SCAN+rVV10 can choose the wrong magnetic order, or give one to a crystal that really has none."], "caution": "Some of these results are doubtful; see the notes after them.", "structure": {"cell": {"a": 8.31, "b": 9.718, "c": 9.62, "beta": 91.9}, "sites": [["N", "4g", 0.0016, 0.1007, 0.1016], ["N", "4g", 0.0036, 0.3974, 0.1002], ["H", "4g", 0.1626, 0.2955, 0.5305], ["H", "4g", 0.1694, 0.4773, 0.7081], ["H", "4g", 0.1851, 0.0084, 0.8116], ["H", "4g", 0.1877, 0.19, 0.9941], ["H", "4g", 0.371, 0.0689, 0.666], ["H", "4g", 0.3717, 0.3512, 0.9502], ["H", "4g", 0.3766, 0.1671, 0.545], ["H", "4g", 0.3803, 0.4709, 0.8478], ["Cu", "2e", 0, 0.2503, 0.25], ["V", "2f", 0.5, 0.2344, 0.25], ["C", "4g", 0.0893, 0.3865, 0.5152], ["C", "4g", 0.0931, 0.4891, 0.6155], ["C", "4g", 0.1014, 0.0047, 0.8952], ["C", "4g", 0.1029, 0.1058, 0.9968], ["O", "4g", 0.3024, 0.131, 0.6115], ["O", "4g", 0.3041, 0.4117, 0.8936], ["F", "2f", 0.5, 0.0423, 0.25], ["F", "2f", 0.5, 0.425, 0.25], ["F", "4g", 0.2786, 0.2359, 0.266], ["F", "4g", 0.4679, 0.2304, 0.0614]], "relaxed_in": "r²SCAN+rVV10", "before_relaxation": {"source": "a measured one from the Crystallography Open Database", "space_group": "P4/nbm", "origin_choice": 2, "cell": {"a": 9.732, "c": 8.215}, "sites": [["N", "8i", 0.101, 0.101, 0], ["H", "16n", 0.0189, 0.1496, 0.2134], ["H", "16n", 0.085, 0.679, 0.633], ["Cu", "2a", 0.25, 0.25, 0], ["V", "2b", 0.25, 0.25, 0.5], ["C", "16n", 0.0126, 0.0883, 0.1236], ["O", "8m", 0.1502, 0.8498, 0.3133], ["F", "4g", 0.25, 0.25, 0.2724], ["F", "8l", 0.052, 0.25, 0.5]]}}, "values": {"formation_energy_eV_per_atom": -0.847, "energy_above_hull_meV_per_atom": 207, "cohesive_energy_eV_per_atom": 4.45, "band_gap_eV": 0.94, "gap_is_direct": true, "least_direct_gap_eV": 0.94, "density_g_per_cm3": 1.97, "volume_Å3_per_atom": 9.71, "magnetic_order": "antiferromagnetic", "kind_of_order_is_decided_in_this_method": false, "net_moment_μB_per_formula_unit": 0.0, "covalent_groups_of_non_metals_per_formula_unit": {"C4H4N2": 2, "H2O": 4}, "dimensions_of_bonding": 3, "is_polar": false, "nearest_neighbours_Å": {"H–O": 0.97, "H–C": 1.08, "N–C": 1.34, "H–F": 1.71, "V–F": 1.83, "N–Cu": 2.03}, "neighbours": {"N1 and N2": "2 C at 1.34 Å (117 to 118° apart) and 1 Cu at 2.03 to 2.04 Å", "H1, H2, H3 and H4": "1 C at 1.08 Å", "H5 and H8": "1 O at 0.97 Å, facing 1 F at 1.71 to 1.72 Å (O–H···F 173 to 175°)", "H6 and H7": "1 O at 0.97 Å, facing 1 F at 1.76 to 1.78 Å (O–H···F 172 to 173°)", "Cu": "4 N (2 at 2.03 and 2 at 2.04 Å) and 2 F at 2.32 Å [CuN₄F₂ octahedron, uneven bonds, angles 87 to 93°]", "V": "6 F (2 at 1.83, 3 at 1.85 and 1 at 1.87 Å) [VF₆ octahedron]", "C1, C2, C3 and C4": "1 H at 1.08 Å, 1 N at 1.34 Å and 1 C at 1.39 Å (N–C–C 121°)", "O1 and O2": "2 H at 0.97 Å (102 to 104° apart)", "F1, F2 and F4": "2 H at 1.71 to 1.78 Å (bonded to other atoms) and 1 V at 1.83 to 1.87 Å", "F3": "1 V at 1.85 Å and 1 Cu at 2.32 Å (V–F–Cu 171°)"}, "lowest_mixture_of_other_formulas": [{"formula": "(NH4)2VF5", "space_group": "Pnma", "share_of_atoms": 0.4, "formation_energy_eV_per_atom": -1.581}, {"formula": "NH4HCO3", "space_group": "Pccn", "share_of_atoms": 0.25, "formation_energy_eV_per_atom": -0.965, "structure_is_from": "the Materials Project"}, {"formula": "C", "share_of_atoms": 0.156}, {"formula": "NH4HF2", "space_group": "Pmna", "share_of_atoms": 0.1, "formation_energy_eV_per_atom": -1.183, "structure_is_from": "the Materials Project"}, {"formula": "C3H3O3N3", "space_group": "C2/c", "share_of_atoms": 0.05, "formation_energy_eV_per_atom": -0.711, "structure_is_from": "the Materials Project"}, {"formula": "Cu", "share_of_atoms": 0.025}, {"formula": "CO2", "space_group": "Pa-3", "share_of_atoms": 0.019, "formation_energy_eV_per_atom": -1.384, "structure_is_from": "the Materials Project"}], "energy_above_that_mixture_meV_per_atom": 207}, "measured": ["The calculation began from the structure of COD 7124956 (Manson et al., Chemical communications (Cambridge, England), 2016, doi:10.1039/c6cc05873f)."], "notes_on_the_results": {"notes": ["DFT reaches this structure both by itself and after a learned potential has taken the relaxation's first steps. No distortion of lower symmetry was looked for, except any that an order of spins or orbitals brings, so the crystal may be unstable against one.", "The crystal's relaxation began in space group P4/nbm with 80 atoms in the primitive cell, and didn't keep that symmetry.", "Through its 4 N and 2 F, Cu shares corners with 2 V. Through its 6 F, V shares corners with 2 Cu. That count leaves out C and O.", "The formation energy is relative to N₂ molecules, H₂ molecules, fcc Cu, bcc V, graphite, O₂ molecules and F₂ molecules.", "The magnetic order is undecided, since the lowest states are too close to rank with confidence.", "The band gap is direct, at the zone-boundary point k = (0.5, 0, −0.5). The valence bands are as high at the zone-boundary point k = (0, 0.5, 0), to within 0.01 eV. Here k is in the reciprocal axes of the conventional cell."]}, "run_times": {"relaxation_and_ground_state": ["The learned potential PET-OMat, first guess at the structure, which DFT may not use (80 atoms): 25 s on 4 vCPUs (AMD EPYC).", "r²SCAN+rVV10 single point, 22 runs: from 12 s (80 atoms, 36 k-points, light settings) to 2.6 min (80 atoms, 54 k-points, spin-polarised) on 16 vCPUs (AMD EPYC), summing to 20 min.", "r²SCAN+rVV10 relaxation, 12 runs (spin-polarised): from 27 s (80 atoms, 64 k-points, 2 steps) to 26 min (160 atoms, 3×3×3 k-mesh, 28 steps) on 16 vCPUs (AMD EPYC), summing to 50 min.", "r²SCAN+rVV10 single point (80 atoms, 3×3×3 k-mesh, spin-polarised): 53 s on 16 vCPUs (AMD EPYC).", "r²SCAN+rVV10 single point with band energies, 2 runs (80 atoms, 54 k-points, spin-polarised): 3.6 min (bands at 60 k-points) and 4.9 min (bands at 106 k-points) on 16 vCPUs (AMD EPYC).", "Together these used 21 vCPU-hours."]}}